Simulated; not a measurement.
{"formula": "Hf5Ge4", "space_group": "P6_3/mcm", "property": "orbital make-up of the electronic states", "method": {"name": "r²SCAN, with Löwdin's projections of the states", "program": "our DFT code", "known_error": "In our tests on 61 crystals, our DFT code and VASP agreed within 0.05 eV on a centre and 1 point on a share nine times in ten, but another choice of orbitals often changes a share by 10 to 60% of itself, and typically moves a centre by 0.1 eV, or by 0.3 for an early metal's d and 0.7 for a metal's p."}, "notes": ["Our DFT code projects the states on free atoms' orbitals, made orthogonal by Löwdin's method, and our own script averages over energy, so counts and shares are approximate.", "A shell's centre is the mean energy of the middle 80% of its filled states, over all its element's atoms, and its marks are the means around their 10% and 90% points. Its count includes its share of the bonds, so a formally empty shell has one too.", "Energies are from the Fermi level, and states are counted down to −17 eV. A shell may have gaps between its marks, so its centre is a mean and needn't be a level. Weight in a distant band can pull a mark far out, and the centre too.", "Densities of states are of both spins, and are converged to about 5%, except beside narrow peaks and in dips. Those at the Fermi level are averaged over about 0.1 eV, so beside a steep edge they take in its tail.", "The rest of the states lies in shells that aren't named, such as most elements' outer s, or in no orbital, as between the atoms. Most metals' empty p shells aren't projected on, so their neighbours' counts and shares take in part of that weight.", "These states are calculated without spin–orbit coupling, which would split Hf 5d."], "caution": "The crystal's structure or ground state is in some doubt; see the notes after the results.", "values": {"filled_shells": {"Hf 5d": {"electrons_per_atom": 3.1, "centre_eV": -2.28, "lower_mark_eV": -7.0, "upper_mark_eV": -0.4}, "Ge 4s": {"electrons_per_atom": 1.3, "centre_eV": -9.06, "lower_mark_eV": -10.8, "upper_mark_eV": -5.6}, "Ge 4p": {"electrons_per_atom": 3.0, "centre_eV": -3.12, "lower_mark_eV": -6.0, "upper_mark_eV": -1.1}}, "states_at_the_fermi_level_per_eV_per_atom": 0.36, "mean_states_per_eV_per_atom_in_ranges_from_the_fermi_level": {"−1.5 to 0 eV": 0.66, "−0.3 to 0 eV": 0.47, "0 to 0.3 eV": 0.34, "0 to 1.5 eV": 0.36}, "shares_at_the_fermi_level_percent": {"Hf 5d": 79, "Ge 4p": 15, "Ge 4s": 1, "the rest": 5}, "states_at_the_fermi_level_per_eV_per_atom_of_its_element": {"Hf 5d": 0.51, "Ge 4s": 0.009, "Ge 4p": 0.12}}, "structure": {"cell": {"a": 8.232, "c": 5.627}, "sites": [["Hf", "4d", "1/3", "2/3", 0], ["Hf", "6g", 0.2732, 0, 0.25], ["Ge", "2b", 0, 0, 0], ["Ge", "6g", 0.6081, 0, 0.25]], "relaxed_in": "r²SCAN", "starting_structure": "a calculated one from the Open Quantum Materials Database"}, "ground_state": {"method": "r²SCAN", "program": "our DFT code", "energy_above_hull_meV_per_atom": 28, "magnetic_order": "none"}, "notes_on_the_results": {"notes": ["Within 1.5 eV of the Fermi level the density of states, per eV and atom and averaged over about 0.1 eV, is highest (0.82) at −1.05 eV. It stays above half of that from −1.73 to −0.12 eV, which reaches beyond those 1.5 eV. Within 1.5 eV of the Fermi level it is lowest (0.24) at +0.75 eV.", "The remaining notes are on the crystal's structure and ground state.", "The crystal lies 28 meV per atom above another structure of this formula, one from the Materials Project in space group Pnma."]}, "run_times": {"this_property": ["Our DFT code, r²SCAN single point with density of states (18 atoms, 175 k-points, 972-point k-mesh for the density of states): 64 s on 16 vCPUs (Intel Xeon)."]}}